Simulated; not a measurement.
{"formula": "Ta3Ni5Sb5", "space_group": "C2", "property": "Bader charges", "method": {"name": "r²SCAN, with Bader's analysis of the density", "program": "our DFT code", "known_error": "In our tests on over 100 crystals, our DFT code's and VASP's mean charges of an element differed by 0.01 e in the median, and by about 0.3 e at most, in perchlorates, where our DFT code's match a calculation with all the electrons."}, "notes": ["Sites are numbered by element in the order of the structure's list, and are given only where an element's atoms differ by 0.05 e or more.", "A Bader charge is not an oxidation state: in a salt it's usually smaller, and in an alloy it also counts how the atoms share the space.", "Our own script averages the atoms' charges, and gives any maximum of the density on a bond between two like atoms of a non-metal or metalloid to those atoms.", "The values leave out spin–orbit coupling."], "caution": "The crystal's structure or ground state is in some doubt; see the notes after the results.", "structure": {"cell": {"a": 13.029, "b": 5.945, "c": 9.246, "beta": 134.89}, "sites": [["Ta", "2a", 0, 0, 0], ["Ta", "4c", 0.1973, 0.993, 0.7983], ["Ni", "2b", 0, 0.2108, 0.5], ["Ni", "4c", 0.1092, 0.7587, 0.9156], ["Ni", "4c", 0.1968, 0.243, 0.2796], ["Sb", "2a", 0, 0.5012, 0], ["Sb", "4c", 0.1145, 0.9893, 0.407], ["Sb", "4c", 0.1781, 0.4927, 0.7752]], "relaxed_in": "r²SCAN", "starting_structure": "a calculated one from the Open Quantum Materials Database"}, "values": {"mean_charges_e": {"Ta": 1.31, "Ni": -0.65, "Sb": -0.14}, "charges_of_unlike_sites_e": {"Ni1": -0.59, "Ni2": -0.76, "Ni3": -0.56, "Sb1": -0.16, "Sb2": -0.17, "Sb3": -0.11}, "mean_basin_volumes_Å3": {"Ta": 15.2, "Ni": 15.6, "Sb": 26.0}}, "ground_state": {"method": "r²SCAN", "program": "our DFT code", "energy_above_hull_meV_per_atom": 0, "magnetic_order": "none"}, "notes_on_the_results": {"notes": ["The remaining notes are on the crystal's structure and ground state.", "Without spin–orbit coupling, a narrow gap in r²SCAN of a compound of Sb, Te, Hg or Tl can be too wide as well as too narrow."]}, "run_times": {"this_property": ["Our DFT code, r²SCAN single point with Bader charges (13 atoms, 160 k-points): 2.1 min on 4 vCPUs (AMD EPYC)."]}}